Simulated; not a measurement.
{"formula": "KLi4NbO5", "space_group": "P-1", "property": "point defect", "of": {"defect": "K on Li's site", "site": ["Li", "2i", 0.4079, 0.3956, 0.602]}, "method": {"name": "r²SCAN supercell at one k-point, searched from several starting structures in PBEsol, corrected for its size, and set against HSE06's band edges", "program": "VASP 6.6.1, with our DFT code for the band edges and the permittivity, and pydefect 0.10.1 for the correction"}, "notes": ["An electron that might trap itself beside it wasn't sought. Only the nearest neighbours are listed, so longer bonds may be left out.", "The remaining notes are on the crystal's structure and ground state.", "In a wide-gap oxide of Ti, V, Nb, Ta, Mo or W, the gap in r²SCAN is typically 0 to 15% below the measured edge of absorption, by our tests."], "caution": "Some of these results are doubtful; see the notes after them.", "structure": {"cell": {"a": 5.774, "b": 5.886, "c": 8.212, "alpha": 88.22, "beta": 79.08, "gamma": 60.74}, "sites": [["K", "2i", 0.1139, 0.237, 0.0829], ["Li", "2i", 0.0952, 0.6107, 0.4159], ["Li", "2i", 0.1603, -0.0018, 0.3788], ["Li", "2i", 0.3859, 0.6637, 0.1142], ["Li", "2i", 0.4079, 0.3956, 0.602], ["Nb", "2i", 0.3558, 0.9396, 0.6988], ["O", "2i", 0.0221, 0.8158, 0.2257], ["O", "2i", 0.2408, 0.7562, 0.553], ["O", "2i", 0.2799, 0.2351, 0.4659], ["O", "2i", 0.424, 0.7125, 0.869], ["O", "2i", 0.474, 0.1649, 0.7785]], "relaxed_in": "r²SCAN", "starting_structure": "a calculated one from the Materials Project"}, "values": {"stable_charges": null, "transition_levels": null}, "ground_state": {"method": "r²SCAN", "program": "our DFT code", "energy_above_hull_meV_per_atom": 0, "magnetic_order": "none"}, "notes_on_the_results": {"notes": ["Charges from +2 to −2 were calculated, in a supercell of 88 atoms whose images lie 10.3 Å apart. There, at one mean-value k-point, away from Γ, VASP relaxed 17 defect structures with PBEsol, and then, with r²SCAN, the best at each charge that the defect held. A relaxation stops, often at its first step in the second functional, once it is predicted to gain under 4 meV more in the first or 8 meV in the second, and that gain is counted. One that runs out of steps may have up to 50 meV left. The size correction (after Kumagai and Oba) uses a static permittivity of 9.7 to 13.5 by axis. Of three sites it is on the one that is lowest at a charge of 0, by 0.26 and 1.00 eV in PBEsol. Its other charges were started only there, and on another site its levels may differ. Of the four sites that Li has, only three were calculated.", "The band edges are HSE06's, by our DFT code, 5.6 eV apart. Aligned by the mean electrostatic potential, HSE06's valence-band top lies 0.75 eV below r²SCAN's, and its conduction-band bottom 0.38 eV above r²SCAN's, whose gap is 4.46 eV with the supercell's settings. Unless it is said below, a deep level stays put while those edges move, so its depth changes by that edge's shift.", "The defect's levels aren't settled, since at a charge of +2 a run didn't finish or didn't settle.", "The study goes on without counting those runs of the defect, so none of the numbers below is settled. That leaves no calculated state at a charge of +2, though one there may be stable. It may lie far lower, so any formation energy below may be far too high, and any charge beyond those that were calculated is a guess. As the Fermi level rises through the gap, the defect's charge goes from +1 to 0, then −1. (+1/0) lies 1.10 eV above the valence-band top and 4.49 eV below the conduction-band bottom: its hole traps itself on a pair of O that were 2.80 Å apart. That comes from the closed shell's own orbital, counted from the band edge, which avoids the self-interaction that spreads such a carrier. This level moves with that edge, so HSE06's shift is no part of its depth. This study doesn't try the perfect crystal, which may trap a hole as deeply by itself. (0/−1) lies 4.96 eV above the valence-band top and 0.64 eV below the conduction-band bottom.", "At a charge of 0, it has 6 O at 2.35 to 2.80 Å, 3 Li at 2.67 to 2.80 Å and 1 K at 2.85 Å, where Li had 4 O at 1.92 to 1.96 Å and 2 Li at 2.43 to 2.75 Å, and lies 0.9 Å off the site. At a charge of −1, with one unpaired electron and 80% of the atoms' spin on one Nb, it has 6 O at 2.40 to 2.91 Å, 3 Li at 2.60 to 2.81 Å and 1 K at 2.85 Å, where Li had 4 O at 1.92 to 1.96 Å and 2 Li at 2.43 to 2.75 Å, and lies 1.0 Å off the site. At a charge of +1 the defect has the trapped hole. It is shared by two O, which close from 2.80 to 2.38 Å and hold 49% and 38% of its orbital.", "Formation energy, not settled: 2.31 eV with the Fermi level in mid-gap (1.21 eV at the valence-band top and 1.68 eV at the conduction-band bottom), under the conditions of growth that favour the defect most, with chemical potentials, counted from the elements at 0 K, of 0.00 eV for K and −0.72 eV for Li, in equilibrium with solid K₃NbO₄ (structure by analogy) and solid KLi₆NbO₆ from OQMD. Under the conditions that favour it least, it costs 0.20 eV more.", "At a charge of +1 the defect can capture an electron from the conduction-band bottom, which frees 4.49 eV. Its luminescence isn't settled, since its levels aren't, so these numbers are only for information. The atoms then move, by 2.7 amu^½ Å in mass-weighted distance, and give 1.48 eV to phonons, so the emission peaks at 3.01 eV. Of that relaxation, 0.42 eV is the correction for the cell's size, mostly for the ions' polarisation beyond it. The motion and its forces are only those within the cell. By the forces that set off that motion, the phonons' mean energy is 60 meV, and so the Huang–Rhys factor is 25. That makes the band 0.70 eV wide at half its height in the cold, and 0.77 eV at 300 K. The two states' parabolas cross 1.5 eV up, which is the classical barrier to capture without light. Any error in HSE06's gap passes into these energies.", "At a charge of +2 at least one starting structure didn't settle, or rearranged the whole cell, and is left out."], "on_the_method": {"known_error": "This sort of defect wasn't checked systematically, but donors' levels deeper than 0.1 eV were 0.4 eV from measured ones on average, and anion vacancies' 0.6 eV; formation energies were 0.5 eV off for Schottky and Frenkel pairs, nearly all in halides, and a like calculation of neutral oxygen vacancies was 0.8 eV off."}}, "run_times": {"this_property": ["Our DFT code, r²SCAN single point (22 atoms, 48 k-points): 10 s on 4 vCPUs (AMD EPYC).", "Our DFT code, HSE06 single point with band energies (22 atoms, 24 k-points, bands at 5 k-points): 2.1 min on 16 vCPUs (AMD EPYC).", "Our DFT code, r²SCAN single point with band energies (22 atoms, 75 k-points, bands at 4 k-points): 7 s on 16 vCPUs (AMD EPYC).", "Our DFT code, r²SCAN DFPT Γ-point phonons, permittivity and Born charges with their ground state (22 atoms, 48 k-points, further k-points of its own for the field's response): 42 s on 16 vCPUs (AMD EPYC).", "pydefect, finite-size charge corrections, 20 runs: 2 to 6 s each on 4 vCPUs (AMD EPYC), summing to 64 s.", "Its runs, timed or not, include those on the perfect crystal, and any on an element, but not those behind its hull of competing phases."]}}